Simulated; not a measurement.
{"formula": "BaAlSi5O2N7", "space_group": "P1", "property": "band gap", "method": {"name": "HSE06, without phonons or spin–orbit coupling, but for the values that name the coupling", "program": "dft"}, "notes": ["Coordinates of k are in the reciprocal axes of the conventional cell."], "structure": {"cell": {"a": 4.897, "b": 6.78, "c": 6.821, "alpha": 74.51, "beta": 69.67, "gamma": 69.05}, "sites": [["Ba", "1a", 0, 0, 0], ["Al", "1a", 0.6222, 0.5063, 0.1564], ["Si", "1a", 0.1222, 0.3089, 0.3432], ["Si", "1a", 0.2879, 0.8325, 0.4861], ["Si", "1a", 0.3041, 0.4394, 0.8636], ["Si", "1a", 0.6166, 0.1175, 0.5443], ["Si", "1a", 0.792, 0.632, 0.6676], ["O", "1a", 0.4166, 0.7503, 0.2563], ["O", "1a", 0.8739, 0.4753, 0.4996], ["N", "1a", 0.0155, 0.0753, 0.4591], ["N", "1a", 0.0393, 0.4202, 0.1075], ["N", "1a", 0.115, 0.6594, 0.6928], ["N", "1a", 0.4388, 0.1998, 0.7807], ["N", "1a", 0.4883, 0.2759, 0.3293], ["N", "1a", 0.5721, 0.5298, 0.8965], ["N", "1a", 0.5716, 0.8688, 0.5577]], "relaxed_in": "r²SCAN", "starting_structure": "a calculated one from the Materials Project"}, "values": {"band_gap_eV": 5.27, "gap_type": "indirect", "valence_top_at": "zone-boundary point k = (0, 0.5, 0.5)", "conduction_bottom_at": "Γ", "least_direct_gap_eV": 5.73, "least_direct_gap_at": "zone-boundary point k = (0.5, 0.5, 0)", "band_gap_with_spin_orbit_eV": 5.27}, "ground_state": {"method": "r²SCAN", "program": "dft", "energy_above_hull_meV_per_atom": 0, "band_gap_eV": 4.48, "magnetic_order": "none"}, "notes_on_the_results": {"notes": ["Spin–orbit coupling doesn't change the gap in r²SCAN on this structure, and so is taken not to change HSE06's."], "on_the_method": {"known_error": "In our tests on crystals other than halides to which it gave 4 to 6 eV, HSE06 missed 14 measured band gaps by 0.4 eV on average, nearly always too narrow, and 28 edges of absorption by as much, either way."}}, "run_times": {"this_property": ["HSE06 single point with band energies (16 atoms, 36 k-points, bands at 7 k-points): 27 s on 16 vCPUs (AMD EPYC).", "r²SCAN+SOC single point with band energies (16 atoms, 60 k-points, with a search for the band edges over many further k-points): 50 s on 16 vCPUs (AMD EPYC).", "Together these used 21 vCPU-minutes.", "Of these, the runs added for a study of the band edges with spin–orbit coupling (methods run: r²SCAN+SOC) used 13 vCPU-minutes.", "A calculation may also rest on runs that weren't added for it."]}}